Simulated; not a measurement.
{"formula": "FeNb4V3Se20", "space_group": "Pm", "property": "orbital make-up of the electronic states", "method": {"name": "r²SCAN+rVV10, with Löwdin's projections of the states", "program": "our DFT code", "known_error": "In our tests on 61 crystals, our DFT code and VASP agreed within 0.05 eV on a centre and 1 point on a share nine times in ten, but another choice of orbitals often changes a share by 10 to 60% of itself, and typically moves a centre by 0.1 eV, or by 0.3 for an early metal's d and 0.7 for a metal's p."}, "notes": ["Our DFT code projects the states on free atoms' orbitals, made orthogonal by Löwdin's method, and our own script averages over energy, so counts and shares are approximate.", "A shell's centre is the mean energy of the middle 80% of its filled states, over all its element's atoms, and its marks are the means around their 10% and 90% points. Its count includes its share of the bonds, so a formally empty shell has one too.", "Energies are from the Fermi level, and states are counted down to −12 eV, or −17 for Nb 4d, V 3d and Se 4p. A shell may have gaps between its marks, so its centre is a mean and needn't be a level. Weight in a distant band can pull a mark far out, and the centre too.", "Densities of states are of both spins, and are converged to about 5%, except beside narrow peaks and in dips. Those at the Fermi level are averaged over about 0.1 eV, so beside a steep edge they take in its tail.", "The rest of the states lies in shells that aren't named, such as most elements' outer s, or in no orbital, as between the atoms. Most metals' empty p shells aren't projected on, so their neighbours' counts and shares take in part of that weight.", "These states are calculated without spin–orbit coupling, which would split Se 4p.", "The remaining notes are on the crystal's structure and ground state.", "Without a U, r²SCAN+rVV10 can turn an insulating sulfide or selenide with moments into a metal, as r²SCAN did GaV₄S₈ in our tests, though most such metals had no gap in HSE06 either.", "r²SCAN+rVV10 can give a metal moments that are too large, or that the real one lacks, and can choose the wrong order."], "caution": "The crystal's structure or ground state is in some doubt; see the notes after the results.", "structure": {"cell": {"a": 9.197, "b": 3.5, "c": 18.857, "beta": 90.77}, "sites": [["Fe", "1a", 0.0022, 0, 0.0076], ["Nb", "1a", 0.0097, 0, 0.7304], ["Nb", "1a", 0.5097, 0, 0.2309], ["Nb", "1b", 0.1898, 0.5, 0.3679], ["Nb", "1b", 0.6947, 0.5, 0.8677], ["V", "1a", 0.4889, 0, 0.5019], ["V", "1b", 0.2038, 0.5, 0.0996], ["V", "1b", 0.711, 0.5, 0.5967], ["Se", "1a", 0.0161, 0, 0.3032], ["Se", "1a", 0.0249, 0, 0.1355], ["Se", "1a", 0.014, 0, 0.4288], ["Se", "1a", 0.4071, 0, 0.0947], ["Se", "1a", 0.4045, 0, 0.3677], ["Se", "1a", 0.5171, 0, 0.8052], ["Se", "1a", 0.5221, 0, 0.9304], ["Se", "1a", 0.526, 0, 0.6297], ["Se", "1a", 0.91, 0, 0.5936], ["Se", "1a", 0.9081, 0, 0.8662], ["Se", "1b", 0.1753, 0.5, 0.9704], ["Se", "1b", 0.188, 0.5, 0.6709], ["Se", "1b", 0.1825, 0.5, 0.7958], ["Se", "1b", 0.2955, 0.5, 0.2321], ["Se", "1b", 0.2897, 0.5, 0.5051], ["Se", "1b", 0.6742, 0.5, 0.469], ["Se", "1b", 0.6862, 0.5, 0.1698], ["Se", "1b", 0.6839, 0.5, 0.2949], ["Se", "1b", 0.7957, 0.5, 0.7309], ["Se", "1b", 0.799, 0.5, 0.0045]], "relaxed_in": "r²SCAN+rVV10", "starting_structure": "a calculated one from the Materials Project"}, "values": {"filled_shells": {"Fe 3d": {"electrons_per_atom": 6.3, "centre_eV": -3.57, "lower_mark_eV": -5.0, "upper_mark_eV": -0.8}, "Nb 4d": {"electrons_per_atom": 4.0, "centre_eV": null, "lower_mark_eV": null, "upper_mark_eV": -1.1}, "V 3d": {"electrons_per_atom": 3.8, "centre_eV": -2.11, "lower_mark_eV": -5.2, "upper_mark_eV": -0.4}, "Se 4p": {"electrons_per_atom": 4.3, "centre_eV": -3.54, "lower_mark_eV": -5.9, "upper_mark_eV": -1.4}}, "states_at_the_fermi_level_per_eV_per_atom": 0.32, "mean_states_per_eV_per_atom_in_ranges_from_the_fermi_level": {"−1.5 to 0 eV": 0.42, "−0.3 to 0 eV": 0.35, "0 to 0.3 eV": 0.28, "0 to 1.5 eV": 0.5}, "shares_at_the_fermi_level_percent": {"Se 4p": 39, "V 3d": 29, "Nb 4d": 23, "Fe 3d": 6, "the rest": 3}, "states_at_the_fermi_level_per_eV_per_atom_of_its_element": {"Fe 3d": 0.51, "Nb 4d": 0.5, "V 3d": 0.86, "Se 4p": 0.17}}, "ground_state": {"method": "r²SCAN+rVV10", "program": "our DFT code", "energy_above_hull_meV_per_atom": 5, "magnetic_order": "ferrimagnetic", "kind_of_order_is_decided_in_this_method": false}, "notes_on_the_results": {"notes": ["Part of Nb 4d lies far down, among the s bands, which pull its lower mark down to −9.5 eV, and can pull its centre too, which comes out at −3.54 eV, so neither is given as a value.", "Within 1.5 eV of the Fermi level the density of states, per eV and atom and averaged over about 0.1 eV, is highest (0.91) at +1.20 eV. Within 1.5 eV of the Fermi level it is lowest (0.19) at +0.35 eV.", "The remaining notes are on the crystal's structure and ground state.", "The magnetic order is undecided, since the lowest states are too close to rank with confidence."]}, "run_times": {"this_property": ["Our DFT code, r²SCAN+rVV10 single point with density of states (28 atoms, 120 k-points, 532-point k-mesh for the density of states, spin-polarised): 23 min on 16 vCPUs (Intel Xeon)."]}}